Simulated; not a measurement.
{"material": "amorphous Sb₃₃Ge₁₀Se₅₇", "family": "selector and phase-change alloys", "design": {"base": "Se", "second": "Ge", "second_percent": 10, "third": "Sb", "third_percent": 33, "fourth": null, "fourth_percent": 0}, "nominal_atomic_percent": {"Ge": 10.0, "Sb": 33.0, "Se": 57.0}, "method": "One cell of this glass, which learned potentials quenched from the melt and DFT then relaxed. One cell's values scatter about the glass's. The melts were cooled under a load, which was chosen to bring six trial glasses near their measured densities. So fast a quench leaves more disorder than a real glass has, and the composition may really crystallise or unmix. VASP then calculated the cells in r²SCAN+rVV10 at one k-point, without spin. A cell counts as relaxed if no force is over 0.15 eV/Å. A learned potential proposes how the ions follow a strain or a field, and directions in which it slides are pinned. That can leave one cell's modulus a fifth too high. The moduli are Voigt's averages, an upper bound. Neighbours are counted within 0.4 Å of the sum of their covalent radii but not across four-membered rings, and their means are over the atoms. The mean bond length averages each kind of bond's median. The formation energy is from the elements' crystals and molecules, whose runs had their own cutoff and k-meshes, with no correction. The electrons' responses are plain r²SCAN's. The spectrum is of independent electrons on a finer mesh, with the empty bands raised by HSE06's shift. Tauc's line is fitted where α is 100,000 to 400,000 per cm. The index is at 1550 nm, from that spectrum alone. The index leaves out the defects' absorption, below the Tauc gap or under 0.25 eV in r²SCAN. A nearly gapless cell's index can be a fifth from the others'.", "check_against_measurements": {"summary": "Against measurements on chalcogenide films and glasses, this method's mean error, and its root-mean-square error in a change, were: density 3% low and 4% (32 cases, and 1 with no value); Young's modulus 14% low and 20% (32 cases); index 7% high and 11% (18 cases); dielectric constant κ 4% high and 24% (8 cases, and 2 with no value); Tauc gap 22% low and 29% (27 cases). Over amorphous materials of all sorts, they were 1% high and 2% for 50 bond lengths, and 1% high and 13% for 53 coordination numbers. Between like materials the Tauc gap did no better than predicting no change. There were too few cases to judge dielectric constant κ. No formation energy or thermal conductivity was compared.", "properties": {"density": {"bar": "met", "least_change_taken_as_resolved": "10%"}, "Young's modulus": {"bar": "missed, with an error in a change of 20%, against a bar of 13% and 44% for predicting no change", "least_change_taken_as_resolved": "22%"}, "refractive index": {"bar": "missed, with an error in a change of 11%, against a bar of 3.5% and 22% for predicting no change", "least_change_taken_as_resolved": "13%"}, "mean bond length": {"bar": "missed, with an error in a change of 2.7% among films, against a bar of 2% and 22% for predicting no change", "least_change_taken_as_resolved": "4%"}, "mean coordination number": {"bar": "missed, with an error in a change of 13% (15% among films), against a bar of 10% and 69% for predicting no change", "least_change_taken_as_resolved": "17%"}}, "failed": {"Tauc gap, between like materials": "an error in a change of 29%, against a bar of 9% and 24% for predicting no change"}}, "atoms_in_the_cell": {"Ge": 10, "Sb": 32, "Se": 56}, "density_g_per_cm3": 5.028, "youngs_modulus_gpa": 19.32, "mean_coordination": 2.612, "mean_bond_length_angstrom": 2.595, "formation_energy_ev_per_atom": -0.164, "bulk_modulus_gpa": 14.764, "shear_modulus_gpa": 7.535, "failures": [], "structure_from_the_learned_potential": {"cubic_cell_side_angstrom": 14.472, "positions_angstrom": {"Ge": [[0.416, 13.342, 12.543], [4.821, 7.558, 11.603], [12.92, 7.922, 8.146], [4.294, 10.225, 4.498], [2.049, 2.415, 5.748], [7.061, 13.567, 9.174], [7.491, 9.961, 2.109], [9.714, 4.288, 12.404], [12.847, 6.368, 13.81], [6.474, 4.695, 13.056]], "Sb": [[13.159, 3.496, 5.209], [7.549, 4.721, 6.119], [10.164, 12.643, 9.697], [13.139, 8.235, 4.245], [13.387, 0.835, 7.835], [3.624, 6.148, 5.284], [0.712, 3.789, 2.245], [3.303, 14.099, 8.109], [1.469, 7.282, 14.225], [1.879, 8.094, 9.23], [10.084, 1.062, 0.803], [9.575, 7.777, 14.301], [1.734, 11.256, 1.94], [13.157, 11.477, 6.671], [0.187, 10.92, 10.139], [5.402, 6.531, 9.15], [5.628, 1.855, 0.55], [5.161, 13.126, 2.727], [12.7, 10.659, 0.784], [7.571, 2.547, 4.2], [3.293, 14.395, 10.999], [5.797, 3.404, 9.317], [3.763, 7.66, 1.607], [12.968, 3.846, 10.53], [10.817, 1.016, 4.545], [7.097, 10.066, 10.441], [13.855, 2.04, 13.63], [8.181, 12.568, 13.566], [2.307, 0.715, 1.941], [9.214, 8.366, 4.889], [5.848, 8.862, 7.213], [10.855, 6.233, 7.595]], "Se": [[7.562, 0.163, 1.216], [0.078, 13.579, 0.361], [14.078, 7.168, 10.091], [6.539, 2.682, 11.747], [8.33, 11.953, 7.943], [8.471, 0.523, 5.53], [12.167, 10.203, 8.776], [11.643, 6.14, 5.032], [11.282, 9.991, 4.847], [2.296, 8.947, 3.399], [5.784, 0.708, 7.999], [14.332, 4.507, 12.725], [3.559, 5.321, 2.781], [0.789, 4.554, 6.219], [9.108, 8.218, 7.511], [11.529, 13.57, 7.02], [5.417, 10.805, 1.323], [14.257, 6.161, 1.576], [3.832, 13.614, 0.512], [8.188, 3.602, 8.384], [7.745, 7.595, 1.697], [11.129, 5.636, 10.848], [7.104, 4.03, 0.777], [2.216, 1.971, 8.183], [4.979, 4.095, 6.221], [10.671, 5.347, 0.167], [12.895, 2.721, 1.524], [7.766, 10.531, 4.429], [14.397, 0.934, 5.416], [0.111, 8.47, 6.509], [0.797, 0.796, 11.166], [2.951, 5.76, 8.981], [11.801, 1.905, 11.798], [11.71, 8.364, 1.492], [3.62, 10.082, 6.913], [13.014, 12.113, 11.713], [13.876, 11.208, 3.107], [5.744, 7.638, 4.859], [4.318, 5.711, 13.072], [0.498, 9.748, 14.163], [8.722, 0.235, 10.388], [6.167, 9.208, 12.705], [2.913, 12.59, 4.089], [5.7, 12.271, 10.633], [2.135, 2.751, 0.242], [4.558, 1.722, 2.981], [2.725, 8.682, 11.645], [2.323, 12.059, 11.806], [0.584, 12.628, 8.241], [10.912, 13.842, 2.528], [9.238, 11.039, 0.912], [10.501, 13.637, 13.414], [9.893, 3.11, 3.174], [9.309, 10.806, 11.604], [11.745, 2.927, 7.347], [8.027, 6.207, 12.157]]}}, "structure_relaxed_by_dft": {"cubic_cell_side_angstrom": 14.402, "positions_angstrom": {"Ge": [[0.49, 13.281, 12.376], [4.956, 7.421, 11.429], [12.956, 7.946, 7.941], [4.229, 10.209, 4.667], [1.982, 2.512, 5.754], [6.899, 13.127, 8.651], [7.239, 9.993, 2.037], [9.952, 4.388, 12.424], [12.807, 6.979, 14.387], [6.493, 4.707, 13.327]], "Sb": [[13.073, 3.878, 4.996], [7.611, 4.41, 6.349], [10.04, 12.796, 9.906], [13.062, 8.543, 3.981], [13.25, 1.033, 7.595], [3.721, 5.928, 5.889], [0.699, 3.182, 2.234], [3.241, 13.809, 7.747], [1.743, 6.497, 0.288], [2.292, 7.646, 8.785], [9.777, 1.35, 0.625], [9.342, 7.888, 14.135], [1.828, 10.89, 1.907], [13.139, 11.554, 6.608], [0.205, 10.72, 10.025], [5.456, 5.772, 9.299], [5.231, 1.93, 0.72], [4.982, 13.108, 2.708], [12.834, 11.019, 0.589], [7.545, 2.305, 4.298], [3.455, 14.091, 10.714], [5.914, 2.88, 9.682], [3.867, 7.247, 2.151], [13.005, 4.274, 10.185], [10.944, 0.967, 4.313], [7.378, 9.825, 10.142], [14.178, 2.436, 13.158], [7.915, 12.628, 13.42], [1.801, 0.414, 2.107], [9.152, 8.472, 4.772], [5.206, 8.654, 7.825], [10.852, 6.292, 7.447]], "Se": [[7.341, 0.268, 1.13], [14.229, 13.751, 0.174], [14.145, 7.196, 9.843], [6.705, 2.622, 12.19], [8.638, 11.683, 7.897], [8.672, 0.281, 5.419], [12.13, 10.171, 8.671], [11.56, 6.213, 4.852], [11.139, 10.201, 4.761], [2.208, 8.806, 3.538], [5.77, 0.0, 7.061], [0.184, 4.803, 12.153], [3.444, 5.071, 3.467], [0.601, 4.547, 6.525], [9.07, 8.195, 7.377], [11.47, 13.595, 6.949], [5.14, 10.697, 1.235], [14.201, 6.212, 1.981], [3.606, 13.694, 0.491], [8.278, 3.275, 8.591], [7.624, 7.647, 1.67], [11.05, 5.902, 10.779], [6.788, 4.105, 1.188], [2.467, 1.864, 8.112], [5.101, 3.761, 6.591], [10.61, 5.622, 0.297], [12.823, 2.925, 0.979], [7.554, 10.504, 4.381], [0.058, 0.9, 5.299], [0.129, 8.59, 6.27], [1.007, 0.672, 10.867], [2.946, 5.225, 9.464], [12.111, 2.137, 11.548], [11.507, 8.701, 1.37], [3.488, 10.432, 6.986], [13.016, 11.968, 11.664], [13.885, 11.314, 3.063], [5.717, 7.523, 5.514], [4.425, 5.865, 13.174], [0.496, 9.654, 14.237], [8.061, 0.041, 10.253], [6.275, 9.138, 12.453], [2.944, 12.406, 4.215], [5.533, 11.683, 9.97], [2.32, 3.882, 0.355], [4.223, 1.47, 3.16], [2.929, 8.639, 11.107], [2.372, 11.893, 11.769], [0.451, 12.664, 8.325], [10.849, 13.953, 2.099], [8.976, 11.176, 0.921], [10.163, 13.848, 13.086], [9.779, 3.069, 3.153], [9.309, 10.896, 11.644], [11.488, 2.919, 6.876], [8.057, 6.103, 12.235]]}}, "run_times": ["melt and quench on a learned NEP in LAMMPS, and an anneal on PET-MAD-S 1.6, 6 runs (98 to 102 atoms): 670 to 1,754 s each on 4 vCPUs (AMD EPYC, Intel Xeon).", "r²SCAN+rVV10 relaxation in VASP, 6 runs (98 to 102 atoms): 1,264 to 2,294 s each on 16 vCPUs (AMD EPYC).", "r²SCAN response to a field in VASP, 4 runs (98 to 102 atoms): 1,720 to 3,910 s each on 16 vCPUs (AMD EPYC, Intel Xeon).", "r²SCAN+rVV10 force constants in VASP, 4 runs (98 to 102 atoms): 504 to 947 s each on 16 vCPUs (AMD EPYC, Intel Xeon).", "r²SCAN+rVV10 elastic constants in VASP, 6 runs (98 to 102 atoms): 693 to 1,684 s each on 16 vCPUs (AMD EPYC, Intel Xeon).", "HSE06 levels in VASP, 4 runs (98 to 102 atoms): 210 to 241 s each on 16 vCPUs (AMD EPYC, Intel Xeon).", "r²SCAN optical spectrum in VASP, 4 runs (98 to 102 atoms): 448 to 582 s each on 16 vCPUs (AMD EPYC, Intel Xeon)."]}